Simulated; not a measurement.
{"formula": "ZnTe6O13", "space_group": "R-3", "property": "phonon spectrum", "method": {"name": "harmonic phonons by finite displacements in r²SCAN", "program": "The DFT code for the forces and phonopy 4.13 for the interpolation, with our own scripts for the force constants and sums", "known_error": "In our tests of r²SCAN on insulators without moments, the highest optical frequency at Γ, without any longitudinal shift, was typically 1.3% from the measured one (91 crystals) and the entropy at 298 K 1.2% (62), with nine in ten within about 6 and 4%, but one soft polar mode was 30% too low."}, "notes": ["The force constants are from frozen waves at 4 distinct wavevectors, on a superlattice that is at least 17 Å across.", "The LO–TO splitting is from Born charges and ε∞ found by perturbation theory with r²SCAN.", "The optical frequencies at Γ are without the shift of the longitudinal modes.", "The sums over the modes are given whether or not the crystal survives to each temperature, and leave out anharmonicity and thermal expansion.", "An instability between the calculated wavevectors could be missed, as could a weak one to a uniform strain.", "The Debye temperature is that of a Debye spectrum with the same mean frequency, and can lie far from the usual one, which rests on the sound waves.", "The dispersion's lines are in the reciprocal axes of the conventional cell, and run from Γ up to the wave that doubles the primitive cell. A point with * is interpolated, which is least sure for the lowest branches, and can make a real mode imaginary. At ζ = 0 the longitudinal modes have their shift for that direction. Only the lowest and the highest modes are listed, and … stands for the rest.", "Wavevectors q are in the reciprocal axes of the conventional cell.", "The values leave out spin–orbit coupling.", "The remaining notes are on the crystal's structure and ground state.", "The gap in r²SCAN is typically 20 to 30% too narrow, by our tests."], "values": {"has_imaginary_modes": false, "highest_frequency_cm-1": 791, "optical_frequencies_at_gamma_cm-1": [52, 52, 56, 56, 71, 71, 74, 80, 80, 84, 84, 85, 87, 96, 99, 113, 113, 116, 116, 118, 132, 132, 134, 136, 136, 145, 152, 152, 153, 162, 163, 163, 166, 166, 166, 175, 175, 185, 185, 193, 202, 202, 207, 210, 214, 214, 222, 222, 232, 232, 232, 234, 244, 253, 256, 256, 269, 269, 270, 271, 283, 286, 294, 294, 303, 303, 311, 313, 313, 334, 334, 354, 354, 355, 355, 357, 366, 369, 379, 379, 396, 396, 403, 426, 426, 450, 460, 477, 477, 488, 495, 502, 502, 559, 575, 577, 577, 600, 619, 619, 639, 639, 641, 660, 660, 701, 701, 708, 708, 712, 729, 756, 765, 765, 768, 781, 781], "highest_longitudinal_frequency_at_gamma_cm-1": 789, "frequencies_at_zone_boundary_cm-1": {"q = (0, 0, 3/2)": [38, 38, 40, 40, 61, 61, 67, 67, 70, 70, 73, 75, 81, 86, 91, 95, 95, 101, 110, 110, 122, 122, 130, 130, 130, 134, 134, 139, 139, 144, 144, 146, 165, 165, 168, 169, 173, 173, 177, 177, 184, 184, 189, 192, 192, 208, 213, 213, 214, 214, 216, 217, 224, 224, 240, 247, 253, 253, 254, 259, 277, 277, 281, 287, 294, 294, 298, 308, 308, 312, 312, 315, 338, 338, 344, 344, 357, 362, 362, 368, 368, 371, 381, 405, 405, 407, 436, 436, 453, 456, 475, 475, 494, 497, 513, 513, 574, 580, 584, 584, 602, 602, 639, 639, 645, 650, 650, 666, 705, 705, 709, 713, 713, 735, 752, 769, 769, 777, 777, 791], "q = (0, 1/2, 1)": [41, 46, 52, 57, 58, 62, 63, 64, 66, 69, 74, 79, 86, 91, 93, 98, 98, 102, 106, 108, 117, 121, 124, 126, 130, 132, 134, 140, 141, 142, 150, 152, 154, 158, 161, 167, 168, 173, 174, 183, 184, 187, 193, 193, 200, 204, 206, 206, 212, 216, 220, 222, 232, 237, 241, 244, 250, 255, 259, 265, 266, 268, 271, 274, 289, 296, 312, 315, 316, 321, 325, 327, 340, 341, 343, 347, 359, 362, 363, 368, 378, 387, 390, 397, 398, 406, 437, 439, 452, 456, 467, 467, 479, 506, 508, 514, 568, 572, 588, 595, 597, 609, 623, 636, 640, 654, 664, 672, 695, 705, 715, 716, 733, 734, 752, 762, 769, 774, 783, 784], "q = (1/2, 0, 1/2)": [42, 42, 44, 46, 52, 59, 62, 66, 68, 73, 78, 80, 85, 89, 93, 97, 97, 105, 109, 116, 117, 120, 122, 126, 129, 134, 136, 138, 138, 147, 148, 155, 155, 156, 160, 164, 165, 174, 174, 180, 185, 192, 194, 198, 203, 203, 205, 210, 213, 218, 222, 225, 235, 237, 239, 243, 250, 256, 260, 265, 269, 270, 272, 274, 289, 297, 307, 309, 313, 320, 326, 329, 332, 343, 348, 349, 360, 363, 368, 369, 375, 379, 396, 398, 400, 423, 433, 439, 456, 457, 464, 465, 480, 502, 505, 510, 565, 569, 581, 589, 609, 614, 624, 636, 644, 646, 670, 673, 702, 703, 710, 713, 732, 735, 756, 759, 770, 777, 778, 784]}, "dispersion_cm-1": {"(ζ, 0, 0)": {"ζ = 0": [0, 0, 0, 52, 52, 56, 58, 71, 71, 74, 80, 84, 84, 85, 87, 91, 96, 99, 113, "…", 756, 765, 765, 768, 781, 784], "ζ = 3/4*": [31, 40, 46, 51, 58, 59, 63, 65, 67, 72, 74, 79, 84, 86, 92, "…", 765, 769, 777, 778, 789], "ζ = 3/2": [41, 46, 52, 57, 58, 62, 63, 64, 66, 69, 74, 79, 86, 91, 93, "…", 762, 769, 774, 783, 784]}, "(ζ, ζ, 0)": {"ζ = 0": [0, 0, 0, 52, 52, 56, 58, 71, 71, 74, 80, 84, 84, 85, 87, 91, 96, 99, 113, "…", 756, 765, 765, 768, 781, 784], "ζ = 1/3*": [35, 43, 48, 52, 57, 59, 64, 65, 68, 72, 78, 81, 89, 92, 94, "…", 764, 769, 773, 781, 785], "ζ = 1/2": [41, 46, 52, 57, 58, 62, 63, 64, 66, 69, 74, 79, 86, 91, 93, "…", 762, 769, 774, 783, 784]}, "(0, 0, ζ)": {"ζ = 0": [0, 0, 0, 52, 52, 56, 56, 71, 71, 74, 80, 80, 84, 84, 85, 89, 96, 105, 113, 113, 116, 116, 118, 132, 132, "…", 731, 756, 765, 765, 781, 781, 789], "ζ = 3/4*": [18, 18, 50, 50, 51, 58, 58, 68, 68, 72, 76, 76, 84, 88, 90, 90, 91, 105, 112, 112, 120, 120, 124, "…", 733, 754, 766, 766, 780, 780, 790], "ζ = 3/2": [38, 38, 40, 40, 61, 61, 67, 67, 70, 70, 73, 75, 81, 86, 91, 95, 95, 101, 110, 110, 122, 122, 130, 130, "…", 735, 752, 769, 769, 777, 777, 791]}}, "density_of_states": {"bin_width_cm-1": 40, "percent_of_modes": [1, 8, 8, 10, 9, 8, 8, 5, 6, 6, 3, 4, 3, 0, 3, 3, 3, 3, 2, 4]}, "mean_frequency_cm-1": 322, "mean_frequency_by_element_cm-1": {"Zn": 150, "Te": 175, "O": 404}, "debye_temperature_of_the_mean_frequency_K": 619, "widest_gap_cm-1": 45, "branch_groups": [{"branches": 96, "range_cm-1": [0, 514], "kinetic_energy_percent": {"O": 58, "Te": 36}}, {"branches": 12, "range_cm-1": [559, 681], "kinetic_energy_percent": {"O": 93}}, {"branches": 12, "range_cm-1": [695, 791], "kinetic_energy_percent": {"O": 92}}], "zero_point_energy_meV_per_atom": 60.0, "vibrational_free_energy_meV_per_atom": {"50 K": 60, "100 K": 57, "200 K": 45, "298 K": 25, "600 K": -75, "1000 K": -263}, "vibrational_entropy_J_per_K_mol_atoms": {"50 K": 2.4, "100 K": 7.2, "200 K": 16.2, "298 K": 23.5, "600 K": 38.7, "1000 K": 50.9}, "isochoric_heat_capacity_J_per_K_mol_atoms": {"50 K": 4.4, "100 K": 9.8, "200 K": 16.4, "298 K": 19.8, "600 K": 23.3, "1000 K": 24.3}, "isochoric_specific_heat_at_298_K_J_per_g_K": 0.381, "mean_on_site_force_constant_N_per_m": {"Zn": 103, "Te": 392, "O": 193}, "rms_displacement_along_one_axis_at_298_K_Å": {"Zn": 0.098, "Te": 0.092, "O": 0.109}, "rms_displacement_along_one_axis_at_0_K_Å": {"Zn": 0.045, "Te": 0.035, "O": 0.062}, "rms_displacement_by_axis_at_298_K_Å": {"Zn": {"c": 0.097, "perpendicular to c": 0.099}, "Te": {"c": 0.083, "perpendicular to c": 0.096}, "O": {"c": 0.106, "perpendicular to c": 0.111}}}, "structure": {"cell": {"a": 10.197, "c": 19.157}, "sites": [["Zn", "6c", 0, 0, 0.2419], ["Te", "18f", 0.0624, 0.2329, 0.9088], ["Te", "18f", 0.0826, 0.2377, 0.4041], ["O", "6c", 0, 0, 0.4124], ["O", "18f", -0.0009, 0.7478, 0.4476], ["O", "18f", 0.0521, 0.1946, 0.813], ["O", "18f", 0.0548, 0.183, 0.0704], ["O", "18f", 0.0894, 0.8854, 0.3072]], "relaxed_in": "r²SCAN", "starting_structure": "a measured one from the Crystallography Open Database"}, "ground_state": {"method": "r²SCAN", "program": "dft", "energy_above_hull_meV_per_atom": 8, "magnetic_order": "none"}, "notes_on_the_results": {"notes": ["The zone's boundary is listed only where a wave doubles the cell. The softest mode there has 75% of its kinetic energy on Te and 16% on O, and moves the atoms mostly perpendicular to c."]}, "run_times": {"this_property": ["r²SCAN single point, 184 runs: from 13 s (40 atoms, 32 k-points) to 80 s (80 atoms, 16 k-points) on 16 vCPUs, summing to 1.9 h.", "r²SCAN DFPT permittivity and Born charges with their ground state (40 atoms, 3×3×3 k-mesh, further k-points of its own for the field's response): 30 s on 16 vCPUs (AMD EPYC).", "phonopy, phonon spectrum and thermal properties from given force constants (40 atoms): 22 s on 4 vCPUs (Intel Xeon).", "phonopy, phonon density of states from given force constants (40 atoms): 3 s on 4 vCPUs (Intel Xeon).", "phonopy, phonon dispersion from given force constants (40 atoms): 3 s on 4 vCPUs (Intel Xeon).", "Together these used 30 vCPU-hours."]}}